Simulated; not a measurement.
{"formula": "ScTiGa2", "space_group": "P4/mmm", "property": "altermagnetism and spin splitting", "method": {"name": "r²SCAN", "program": "dft", "known_error": "Its classing of a given order agreed with a second analysis for all 137 antiferromagnets in our tests, so it is as sure as the calculated order and structure."}, "notes": ["The remaining notes are on the crystal's structure and ground state.", "r²SCAN can give a metal moments that are too large, or that the real one lacks, and can choose the wrong order."], "caution": "The crystal's structure or ground state is in some doubt; see the notes after the results.", "structure": {"cell": {"a": 2.909, "c": 7.977}, "sites": [["Sc", "1a", 0, 0, 0], ["Ti", "1b", 0, 0, 0.5], ["Ga", "2h", 0.5, 0.5, 0.2618]], "relaxed_in": "r²SCAN", "starting_structure": "a calculated one from the Alexandria database"}, "values": {"is_altermagnet": false, "largest_spin_moment_within_a_sphere_μB": 0.34}, "ground_state": {"method": "r²SCAN", "program": "dft", "energy_above_hull_meV_per_atom": 55, "magnetic_order": "antiferromagnetic", "kind_of_order_is_decided_in_this_method": false}, "notes_on_the_results": {"notes": ["In the calculated order, spins are parallel out to 6.50 Å, and opposed in all of the Sc–Sc pairs at 7.98 Å and in none at 8.23 Å. The real crystal's pattern can be another.", "It isn't an altermagnet, since a translation takes one spin's atoms to the other's, which makes the two spins' bands the same at every k-point. None of the orders that were searched is one.", "The remaining notes are on the crystal's structure and ground state.", "The magnetic order is undecided, since the lowest states are too close to rank with confidence."]}}